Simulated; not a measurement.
{"formula": "ZnNi2O4", "space_group": "I4_1/amd", "property": "band gap and magnetic moments under pressure", "method": {"name": "r²SCAN+U (U = 2.4 eV on Ni), from cells of slightly less and more volume with the shape and atoms relaxed, at 0 K", "program": "dft", "known_error": "In our tests of r²SCAN on nine mostly stiff crystals without moments, the gap's dE/d ln V was on average 1.0 eV from the measured one and its dE/dP 7 meV per GPa, though a soft crystal's error per GPa can be many times that, and those tests say nothing of a magnet's slopes."}, "notes": ["The remaining notes are on the crystal's structure and ground state.", "In our tests on oxides, the gap in r²SCAN with a U missed measured ones by 0.5 eV on average, and was about as often too wide as too narrow.", "r²SCAN+U can choose the wrong magnetic order, or give one to a crystal that really has none.", "With a U, an order of the d orbitals can distort a crystal far more than it really does."], "caution": "Some of these results are doubtful; see the notes after them.", "structure": {"origin_choice": 2, "cell": {"a": 5.602, "c": 8.801}, "sites": [["Zn", "4a", 0, 0.75, 0.125], ["Ni", "8d", 0, 0, 0.5], ["O", "16h", 0, 0.0241, 0.2618]], "relaxed_in": "r²SCAN+U (U = 2.4 eV on Ni)", "starting_structure": "a calculated one from the Materials Project"}, "values": {"gap_slope_with_pressure_meV_per_GPa": 0.7, "gap_slope_with_log_volume_eV": -0.13, "least_direct_gap_slope_with_log_volume_eV": -0.42, "log_moment_slope_with_log_volume": 1.06, "hydrostatic_bulk_modulus_GPa": 182}, "ground_state": {"method": "r²SCAN+U", "program": "dft", "energy_above_hull_meV_per_atom": 0, "band_gap_eV": 0.06, "magnetic_order": "ferromagnetic", "kind_of_order_is_decided_in_this_method": false}, "notes_on_the_results": {"notes": ["With 1% less and more volume (steps of 0.01 in ln V), and the shape and atoms relaxed, in the same magnetic order, the pressure changes by +1.86 and −1.78 GPa, which is a bulk modulus of 182 GPa. Each 1% of volume changes a by 0.32% and c by 0.36%.", "The r²SCAN+U gap changes by +1 meV when squeezed and by −2 meV when stretched, so dE/d ln V is −0.13 eV and dE/dP is 0.7 meV per GPa.", "The least direct gap changes by +4 meV when squeezed and by −4 meV when stretched, so its dE/d ln V is −0.42 eV and its dE/dP is 2.3 meV per GPa.", "The integral of the spin density's size, which is 0.36 μB per atom, changes by −1.03% when squeezed and by +1.09% when stretched, so d ln m/d ln V is 1.06. The net moment doesn't change.", "A slope of under 1 eV in the volume is within the method's error, so even its sign is unsure.", "The remaining notes are on the crystal's structure and ground state.", "The crystal's relaxation began in space group Fd-3m with 14 atoms in the primitive cell, and didn't keep that symmetry.", "The magnetic order is undecided, since the lowest states are too close to rank with confidence."]}, "run_times": {"this_property": ["r²SCAN+U relaxation in a fixed cell, 5 runs (14 atoms, 9×9×9 k-mesh, spin-polarised): from 17 s (1 step) to 31 s (4 steps) on 16 vCPUs (AMD EPYC), summing to 1.9 min.", "r²SCAN+U single point with band energies, 3 runs (14 atoms, 9×9×9 k-mesh, bands at 157 k-points, spin-polarised): 23 to 25 s each on 16 vCPUs (AMD EPYC), summing to 71 s.", "Together these used 50 vCPU-minutes."]}}